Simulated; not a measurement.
{"formula": "Cu3Ag", "space_group": "Cmmm", "property": "relaxed structure and formation energy", "method": {"name": "r²SCAN", "program": "dft", "known_error": "On alloys and other crystals with few anions or none in our tests, it missed measured formation enthalpies by 0.05 eV per atom and volumes by 1.5% on average. Its competing phases and elements may have used any of our builds. Put on one zero, their energies agreed within 0.13 meV per atom in nine of ten, but about one magnetic run in fifty ended in another state."}, "notes": ["A learned potential took the relaxation's first steps, and DFT finished it. No distortion of lower symmetry was looked for, except any that an order of spins or orbitals brings, so the crystal may be unstable against one.", "The hull is built from a list of measured and predicted phases of these elements, in the same method. Most of those were relaxed by a learned potential and then loosely by DFT, which in a few left the potential's cell as it was.", "In our tests the cohesive energies of 22 transition metals missed by 0.4 eV per atom on average, and a compound carries its elements' errors in proportion.", "The states at the Fermi level are averaged over about 0.1 eV.", "A label such as Cu1 counts that element's sites, in the structure's order.", "The formation energy is relative to fcc Cu and fcc Ag."], "structure": {"cell": {"a": 5.303, "b": 10.542, "c": 3.705}, "sites": [["Cu", "4e", 0.25, 0.25, 0], ["Cu", "4g", 0.2336, 0, 0], ["Cu", "4j", 0, 0.1198, 0.5], ["Ag", "4j", 0, 0.3709, 0.5]], "relaxed_in": "r²SCAN", "before_relaxation": {"source": "a calculated one from the Open Quantum Materials Database", "space_group": "Cmmm", "cell": {"a": 5.375, "b": 10.627, "c": 3.754}, "sites": [["Cu", "4e", 0.25, 0.25, 0], ["Cu", "4g", 0.2344, 0, 0], ["Cu", "4j", 0, 0.1198, 0.5], ["Ag", "4j", 0, 0.3708, 0.5]]}}, "values": {"formation_energy_eV_per_atom": 0.095, "energy_above_hull_meV_per_atom": 95, "cohesive_energy_eV_per_atom": 3.54, "band_gap_eV": 0.0, "states_at_fermi_level_per_eV_per_atom": 0.28, "unenhanced_sommerfeld_coefficient_mJ_per_K2_per_mol_of_atoms": 0.65, "density_g_per_cm3": 9.57, "volume_Å3_per_atom": 12.95, "magnetic_order": "none", "dimensions_of_bonding": 3, "is_polar": false, "nearest_neighbours_Å": {"Cu–Cu": 2.48, "Cu–Ag": 2.61}, "neighbours": {"Cu1": "4 Ag at 2.61 Å and 8 Cu (2 at 2.64, 2 at 2.65 and 4 at 2.66 Å) [cuboctahedron]", "Cu2": "8 Cu at 2.48 to 2.83 Å and 4 Ag at 2.70 Å [cuboctahedron]", "Cu3": "9 Cu (1 at 2.53, 4 at 2.56 and 4 at 2.66 Å) and 3 Ag at 2.65 Å [cuboctahedron]", "Ag": "11 Cu (4 at 2.61, 3 at 2.65 and 4 at 2.70 Å) and 1 Ag at 2.72 Å [cuboctahedron]"}, "lowest_mixture_of_other_formulas": [{"formula": "Cu", "share_of_atoms": 0.75}, {"formula": "Ag", "share_of_atoms": 0.25}], "energy_above_that_mixture_meV_per_atom": 95}, "notes_on_the_results": {"notes": ["Another structure of this formula, one from OQMD in space group P4/nmm, lies 38 meV per atom below the crystal. That structure has a formation energy of 0.058 eV per atom and 12.9 Å³ per atom, and is listed with 8 atoms in its primitive cell. On its own mesh of k-points, that structure's gap is zero in r²SCAN.", "No lower state came from starting with parallel spins."]}, "run_times": {"relaxation_and_ground_state": ["The learned potential PET-MAD, first guess at the structure, which DFT may not use (8 atoms): 14 s on 4 vCPUs (AMD EPYC).", "r²SCAN single point, 5 runs (8 atoms): from 6 s (320 k-points, light settings) to 15 s (320 k-points, spin-polarised, light settings) on 4 vCPUs (AMD EPYC), summing to 57 s.", "r²SCAN relaxation, 2 runs (8 atoms): 11 s (360 k-points, 6 steps) and 15 s (880 k-points, 7 steps) on 16 vCPUs (AMD EPYC).", "r²SCAN single point with band energies (8 atoms, 432 k-points, bands at 337 k-points): 10 s on 16 vCPUs (AMD EPYC).", "Together these used 14 vCPU-minutes."]}}